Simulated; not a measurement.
{"formula": "Cu3GaS4", "space_group": "I-42m", "property": "band gap", "method": {"name": "HSE06, without phonons or spin–orbit coupling", "program": "dft", "known_error": "In our tests HSE06 closed several narrow gaps, of up to 0.3 eV, and an optical one of 0.75 eV. A zero can also be false where the real crystal has a lower symmetry."}, "notes": ["The calculation keeps the crystal's symmetry, so it could miss a gap that needs orbitals or charges to order, or atoms to pair."], "structure": {"cell": {"a": 5.212, "c": 10.568}, "sites": [["Cu", "2a", 0, 0, 0], ["Cu", "4d", 0, 0.5, 0.25], ["Ga", "2b", 0, 0, 0.5], ["S", "8i", 0.2475, 0.2475, 0.1262]], "relaxed_in": "r²SCAN", "starting_structure": "a calculated one from the Alexandria database"}, "values": {"band_gap_eV": 0.0}, "ground_state": {"method": "r²SCAN", "program": "dft", "energy_above_hull_meV_per_atom": 0, "band_gap_eV": 0.0, "magnetic_order": "none"}, "run_times": {"this_property": ["HSE06 single point with band energies (8 atoms, 5×5×5 k-mesh, bands at 8 k-points): 2.3 min on 16 vCPUs (AMD EPYC).", "HSE06 single point (8 atoms, 5×5×5 k-mesh): 34 s on 16 vCPUs (Intel Xeon).", "Together these used 45 vCPU-minutes."]}}